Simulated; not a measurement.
{"formula": "Sc3Ni2CuZn3", "space_group": "P-62m", "property": "orbital make-up of the electronic states", "method": {"name": "r²SCAN, with Löwdin's projections of the states", "program": "our DFT code", "known_error": "In our tests on 61 crystals, our DFT code and VASP agreed within 0.05 eV on a centre and 1 point on a share nine times in ten, but another choice of orbitals often changes a share by 10 to 60% of itself, and typically moves a centre by 0.1 eV, or by 0.3 for an early metal's d and 0.7 for a metal's p."}, "notes": ["Our DFT code projects the states on free atoms' orbitals, made orthogonal by Löwdin's method, and our own script averages over energy, so counts and shares are approximate.", "A shell's centre is the mean energy of the middle 80% of its filled states, over all its element's atoms, and its marks are the means around their 10% and 90% points. Its count includes its share of the bonds, so a formally empty shell has one too.", "In our tests against measurement (in arXiv:1505.05245 and arXiv:2007.11150), r²SCAN put the d states of Zn and Cd 1.6 to 3.2 eV too high.", "Energies are from the Fermi level, and states are counted down to −12 eV, or −17 for Sc 3d and Zn 3d. A shell may have gaps between its marks, so its centre is a mean and needn't be a level. Weight in a distant band can pull a mark far out, and the centre too.", "Densities of states are of both spins, and are converged to about 5%, except beside narrow peaks and in dips. Those at the Fermi level are averaged over about 0.1 eV, so beside a steep edge they take in its tail.", "The rest of the states lies in shells that aren't named, such as most elements' outer s, or in no orbital, as between the atoms. Most metals' empty p shells aren't projected on, so their neighbours' counts and shares take in part of that weight.", "The d shell of Sc is wide enough to take in part of the neighbours' states, so its weight in the filled states and at the Fermi level can be too high."], "values": {"filled_shells": {"Sc 3d": {"electrons_per_atom": 2.1, "centre_eV": -1.91, "lower_mark_eV": -4.7, "upper_mark_eV": -0.2}, "Ni 3d": {"electrons_per_atom": 8.9, "centre_eV": -1.99, "lower_mark_eV": -2.7, "upper_mark_eV": -1.2}, "Cu 3d": {"electrons_per_atom": 9.8, "centre_eV": -3.39, "lower_mark_eV": -4.3, "upper_mark_eV": -2.7}, "Zn 3d": {"electrons_per_atom": 9.9, "centre_eV": -7.29, "lower_mark_eV": -7.5, "upper_mark_eV": -7.1}}, "states_at_the_fermi_level_per_eV_per_atom": 0.73, "mean_states_per_eV_per_atom_in_ranges_from_the_fermi_level": {"−1.5 to 0 eV": 0.59, "−0.3 to 0 eV": 0.75, "0 to 0.3 eV": 0.7, "0 to 1.5 eV": 0.56}, "shares_at_the_fermi_level_percent": {"Sc 3d": 48, "Ni 3d": 11, "Cu 3d": 1, "the rest": 39}, "states_at_the_fermi_level_per_eV_per_atom_of_its_element": {"Sc 3d": 1.04, "Ni 3d": 0.38, "Cu 3d": 0.095, "Zn 3d": 0.011}}, "structure": {"cell": {"a": 6.892, "c": 3.393}, "sites": [["Sc", "3f", 0.411, 0, 0], ["Ni", "2d", "1/3", "2/3", 0.5], ["Cu", "1a", 0, 0, 0], ["Zn", "3g", 0.7404, 0, 0.5]], "relaxed_in": "r²SCAN", "starting_structure": "a calculated one from the Open Quantum Materials Database"}, "ground_state": {"method": "r²SCAN", "program": "our DFT code", "energy_above_hull_meV_per_atom": 15, "magnetic_order": "none"}, "notes_on_the_results": {"notes": ["Within 1.5 eV of the Fermi level the density of states, per eV and atom and averaged over about 0.1 eV, is highest (0.90) at the lower end of that range. Within 1.5 eV of the Fermi level it is lowest (0.31) at +1.10 eV."]}, "run_times": {"this_property": ["Our DFT code, r²SCAN single point with density of states (9 atoms, 396 k-points, 2,299-point k-mesh for the density of states): 69 s on 4 vCPUs (AMD EPYC)."]}}